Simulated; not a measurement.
{"formula": "K3Mg2NpS6", "space_group": "C2/m", "property": "band gap", "method": {"name": "HSE06, without phonons or spin–orbit coupling", "program": "dft", "known_error": "We have no test on such magnets, and in our tests on four magnetic dioxides of actinides HSE06 missed the measured gap by 0.3 eV on average."}, "notes": ["Whether the gap is direct is judged in the zone of the magnetic cell, which is twice as large as the crystal's primitive cell and folds its bands.", "Spin–orbit coupling, which is left out, splits a partly filled f shell, and may change this gap markedly.", "The remaining notes are on the crystal's structure and ground state.", "A partly filled 5f shell has several states in r²SCAN, and a calculation can end in one that is up to 0.1 eV per atom above the lowest, with another gap and another ranking of the magnetic orders.", "The ground state's moments on neptunium are the spins alone, without the orbital moments that spin–orbit coupling brings. The real moments on neptunium, and their order, may be quite different, or they may vanish.", "r²SCAN puts the filled 5f levels of neptunium too high and the empty ones too low, so the real gap may be much wider than r²SCAN's.", "r²SCAN can choose the wrong magnetic order, or give one to a crystal that really has none."], "caution": "The crystal's structure or ground state is in some doubt; see the notes after the results.", "structure": {"cell": {"a": 6.712, "b": 11.691, "c": 7.617, "beta": 107.14}, "sites": [["K", "2a", 0, 0, 0], ["K", "4g", 0, 0.3305, 0], ["Mg", "4h", 0, 0.1667, 0.5], ["Np", "2d", 0, 0.5, 0.5], ["S", "4i", 0.2361, 0, 0.6958], ["S", "8j", 0.2299, 0.3345, 0.6946]], "relaxed_in": "r²SCAN", "starting_structure": "a calculated one from the Alexandria database"}, "values": {"band_gap_eV": 1.93, "gap_type": "indirect", "least_direct_gap_eV": 2.06, "band_gap_with_spin_orbit_eV": null}, "ground_state": {"method": "r²SCAN", "program": "dft", "energy_above_hull_meV_per_atom": 47, "band_gap_eV": 0.9, "band_gap_with_spin_orbit_eV": 0.84, "magnetic_order": "antiferromagnetic"}, "notes_on_the_results": {"notes": ["HSE06 with spin–orbit coupling isn't set up here for magnets. The change that the coupling makes in r²SCAN would leave a gap of 1.87 eV, but what it does to this partly filled shell there needn't hold in HSE06.", "The remaining notes are on the crystal's structure and ground state.", "In its magnetic order, a distortion strains the crystal by up to 0.5%, which is averaged out in the structure that is given."]}, "run_times": {"this_property": ["HSE06 single point with band energies, with its SCF unconverged, 2 runs (24 atoms, 18 k-points, bands at 7 k-points, spin-polarised): 2.5 to 4.4 min each on 32 vCPUs (Intel Xeon).", "PBEsol+U single point, with its SCF unconverged (24 atoms, 6 k-points, spin-polarised): 5.9 min on 4 vCPUs (Intel Xeon).", "PBEsol+U single point, 2 runs (24 atoms, 6 k-points, spin-polarised): 20 s to 7.8 min each on 4 vCPUs (Intel Xeon).", "PBEsol+U search for the lowest filling of the orbitals (24 atoms, 6 k-points, spin-polarised, light settings): 6.2 min on 4 vCPUs (Intel Xeon).", "HSE06 single point with band energies, 2 runs (24 atoms, 18 k-points, spin-polarised): 19 min (bands at 1 k-point) and 26 min (bands at 7 k-points) on 32 vCPUs (Intel Xeon).", "Together these used 29 vCPU-hours."]}}